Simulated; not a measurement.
{"formula": "ZrCr5P3", "space_group": "P2_1/m", "property": "electric field gradients and quadrupole couplings", "method": {"name": "r²SCAN", "program": "dft", "known_error": "In our tests on 74 crystals, none a known magnet or with a U, 83 quadrupole couplings lay typically 10% from the measured ones, but small ones can be far off, and in four salts with nearly degenerate d orbitals Fe's Mössbauer splittings were mostly 1.6 to 3 times too large."}, "notes": ["The gradients are for atoms at rest. Vzz is the tensor's principal value of largest size. A coupling is the size of eQVzz/h, for the isotope's tabulated quadrupole moment Q (Stone, IAEA, INDC(NDS)-0833, 2021). A site's number counts its element's sites in the structure's order.", "The gradients are those of the magnetic state, whose order, uneven filling of the orbitals or slight distortion can give a site a gradient or an asymmetry that the structure's symmetry forbids. Where it makes a site's atoms differ, the largest is given. An NQR line leaves out the hyperfine field of that order, which would split it.", "The remaining notes are on the crystal's structure and ground state.", "r²SCAN puts the magnetic metals Cr, Fe and Co too low in energy beside many of their compounds, so one that has been made can seem unstable, most of all where that element is among its competing phases.", "r²SCAN can give a metal moments that are too large, or that the real one lacks, and can choose the wrong order.", "r²SCAN's large moments on Cr made several metals' volumes over 5% too large in our tests."], "caution": "Some of these results are doubtful; see the notes after them.", "structure": {"cell": {"a": 7.07, "b": 3.633, "c": 9.468, "beta": 99.87}, "sites": [["Zr", "2e", 0.1941, 0.25, 0.2789], ["Cr", "2e", 0.088, 0.25, 0.5928], ["Cr", "2e", 0.3723, 0.25, 0.0057], ["Cr", "2e", 0.4598, 0.25, 0.5778], ["Cr", "2e", 0.6828, 0.25, 0.2258], ["Cr", "2e", 0.8633, 0.25, 0.9932], ["P", "2e", 0.087, 0.25, 0.8344], ["P", "2e", 0.5699, 0.25, 0.8275], ["P", "2e", 0.7632, 0.25, 0.492]], "relaxed_in": "r²SCAN", "starting_structure": "a measured one from the Crystallography Open Database"}, "values": {"sites": {"Zr": {"Vzz_1e21_V_per_m2": -4.14, "asymmetry": 0.01, "isotope": "91Zr", "quadrupole_coupling_size_MHz": 17.6, "highest_NQR_line_MHz": 5.28}, "Cr1": {"Vzz_1e21_V_per_m2": 1.38, "asymmetry": 0.82, "Vzz_axis": "at 37° to its shortest bond (to P)", "isotope": "53Cr", "quadrupole_coupling_size_MHz": 5.0, "highest_NQR_line_MHz": 2.77}, "Cr2": {"Vzz_1e21_V_per_m2": 4.17, "asymmetry": 0.26, "Vzz_axis": "at 48° to its shortest bond (to P)", "isotope": "53Cr", "quadrupole_coupling_size_MHz": 15.1, "highest_NQR_line_MHz": 7.65}, "Cr3": {"Vzz_1e21_V_per_m2": -2.25, "asymmetry": 0.76, "Vzz_axis": "at 49° to its shortest bond (to P)", "isotope": "53Cr", "quadrupole_coupling_size_MHz": 8.14, "highest_NQR_line_MHz": 4.45}, "Cr4": {"Vzz_1e21_V_per_m2": -3.52, "asymmetry": 0.29, "Vzz_axis": "towards a neighbouring P", "isotope": "53Cr", "quadrupole_coupling_size_MHz": 12.8, "highest_NQR_line_MHz": 6.47}, "Cr5": {"Vzz_1e21_V_per_m2": 5.05, "asymmetry": 0.16, "Vzz_axis": "at 58° to its shortest bond (to P)", "isotope": "53Cr", "quadrupole_coupling_size_MHz": 18.3, "highest_NQR_line_MHz": 9.2}, "P1": {"Vzz_1e21_V_per_m2": -2.27, "asymmetry": 0.4}, "P2": {"Vzz_1e21_V_per_m2": -1.45, "asymmetry": 0.56}, "P3": {"Vzz_1e21_V_per_m2": 1.79, "asymmetry": 0.15}}}, "ground_state": {"method": "r²SCAN", "program": "dft", "energy_above_hull_meV_per_atom": 6, "magnetic_order": "antiferromagnetic"}, "notes_on_the_results": {"notes": ["By Löwdin's projections, Cr2's d orbitals hold 5.26 electrons, and dxy + dx²−y² − (dxz + dyz)/2 − dz² is +0.11, with z along the axis of Vzz; Cr4's d orbitals hold 5.14 electrons, and dxy + dx²−y² − (dxz + dyz)/2 − dz² is −0.08, with z along the axis of Vzz; Cr5's d orbitals hold 5.27 electrons, and dxy + dx²−y² − (dxz + dyz)/2 − dz² is +0.19, with z along the axis of Vzz. These counts move charge from anions to cations, so they compare only between sites with like neighbours, and to about 0.03 electron. A positive imbalance makes Vzz more positive, but uneven p orbitals, which aren't counted, often outweigh it.", "At Zr, P1, P2 and P3, a coarser mesh of k-points may change the gradient by up to a quarter, or by 0.04 × 10²¹ V/m² where it is small.", "Where the asymmetry is near 1, Vzz's sign and axis say little."]}, "run_times": {"this_property": ["r²SCAN single point with electric field gradients, 2 runs (36 atoms, spin-polarised): 97 s (120 k-points) and 3.3 min (210 k-points) on 16 vCPUs (AMD EPYC).", "r²SCAN single point (36 atoms, 196 k-points, spin-polarised): 3.3 min on 16 vCPUs (AMD EPYC).", "Together these used 2.2 vCPU-hours."]}}